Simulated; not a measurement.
{"formula": "C14H30N2O14", "space_group": "P-1", "property": "band gap under pressure", "method": {"name": "r²SCAN+rVV10, from cells of slightly less and more volume with the shape and atoms relaxed, at 0 K", "program": "dft", "known_error": "In our tests of r²SCAN on nine mostly stiff crystals without moments, the gap's dE/d ln V was on average 1.0 eV from the measured one and its dE/dP 7 meV per GPa, though a soft crystal's error per GPa can be many times that."}, "notes": ["The remaining notes are on the crystal's structure and ground state.", "In a crystal of molecules, the gap in r²SCAN+rVV10 was typically 35 to 45% narrower than by G₀W₀ in our tests."], "caution": "Some of these results are doubtful; see the notes after them.", "structure": {"cell": {"a": 7.254, "b": 8.195, "c": 8.304, "alpha": 96.91, "beta": 106.25, "gamma": 91.15}, "sites": [["C", "2i", 0.0246, 0.4207, 0.3251], ["C", "2i", 0.0291, 0.0618, 0.676], ["C", "2i", 0.1702, 0.9664, 0.4459], ["C", "2i", 0.2358, 0.4391, 0.3316], ["C", "2i", 0.2554, 0.3669, 0.1587], ["C", "2i", 0.3706, 0.1197, 0.7098], ["C", "2i", 0.4675, 0.3546, 0.1664], ["H", "2i", 0.0326, 0.1669, 0.7708], ["H", "2i", 0.0727, 0.9539, 0.7394], ["H", "2i", 0.099, 0.8417, 0.0043], ["H", "2i", 0.1407, 0.2063, 0.5336], ["H", "2i", 0.194, 0.4519, 0.0681], ["H", "2i", 0.2328, 0.5132, 0.7811], ["H", "2i", 0.2202, 0.856, 0.5023], ["H", "2i", 0.2377, 0.1229, 0.096], ["H", "2i", 0.2678, 1.0073, 0.3783], ["H", "2i", 0.2791, 0.5708, 0.3535], ["H", "2i", 0.3099, 0.8387, -0.004], ["H", "2i", 0.3724, 0.2197, 0.8086], ["H", "2i", 0.3821, 0.4226, 0.5668], ["H", "2i", 0.4044, 0.0055, 0.7638], ["H", "2i", 0.4723, 0.1504, 0.6424], ["O", "2i", 0.0323, 0.6703, 0.5898], ["O", "2i", 0.0874, 0.4933, 0.7805], ["O", "2i", 0.1522, 0.2126, 0.1054], ["O", "2i", 0.2294, 0.8848, 0.0649], ["O", "2i", 0.3505, 0.3534, 0.4565], ["O", "2i", 0.4282, 0.5121, 0.7775], ["O", "2i", 0.4793, 0.7797, 0.8838], ["N", "2i", 0.1756, 0.0983, 0.5879]], "relaxed_in": "r²SCAN+rVV10", "starting_structure": "a measured one from the Crystallography Open Database"}, "values": {"gap_slope_with_pressure_meV_per_GPa": null, "gap_slope_with_log_volume_eV": null, "least_direct_gap_slope_with_log_volume_eV": null, "hydrostatic_bulk_modulus_GPa": null}, "ground_state": {"method": "r²SCAN+rVV10", "program": "dft", "energy_above_hull_meV_per_atom": 148, "band_gap_eV": 4.93, "magnetic_order": "none"}, "notes_on_the_results": {"notes": ["Under pressure the structure rearranges, with atoms moving by up to 0.13 Å, so the numbers that follow may be far off, and don't count as results. With 2% less and more volume (steps of 0.02 in ln V), and the shape and atoms relaxed, the pressure changes by +0.40 and −0.33 GPa, which is a bulk modulus of 18.3 GPa. Each 1% of volume changes a by 0.11%, b by 0.71% and c by 0.22%, and the angles too. The r²SCAN+rVV10 gap changes by −18 meV when squeezed and by +19 meV when stretched, so dE/d ln V is 0.91 eV and dE/dP is −49.8 meV per GPa. The least direct gap changes by −15 meV when squeezed and by +17 meV when stretched, so its dE/d ln V is 0.79 eV and its dE/dP is −43.0 meV per GPa."]}, "run_times": {"this_property": ["r²SCAN+rVV10 relaxation in a fixed cell, 11 runs (60 atoms, 96 k-points): from 45 s (1 step) to 3.4 min (10 steps) on 16 vCPUs (Intel Xeon), summing to 23 min.", "r²SCAN+rVV10 single point with band energies, 3 runs (60 atoms, 24 k-points): from 17 s (bands at 54 k-points) to 27 s (bands at 50 k-points) on 16 vCPUs (Intel Xeon), summing to 63 s.", "Together these used 6.4 vCPU-hours."]}}